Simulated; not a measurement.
{"formula": "CdZn3Te4", "space_group": "P-43m", "property": "dielectric response", "method": {"name": "r²SCAN perturbation theory for the field, and r²SCAN+rVV10 finite displacements for the vibrations, at 0 K", "program": "dft", "known_error": "In our tests against measurements, in r²SCAN, electronic permittivities of main-group and closed-shell compounds were typically 4% too high (65 crystals), and static ones under 20 were 4% off (85, mostly measured at room temperature)."}, "notes": ["The indices and the reflectance, at normal incidence, hold well below the gap and above the vibrations, and the polarisability is by Clausius and Mossotti's relation.", "Tensors have x along a and y in the plane of a and b, and a Born tensor is that of the atom at its site's listed position, with a row for each direction of the field.", "The listed frequencies are harmonic, at Γ and transverse, with each degenerate set given once. Stability away from Γ wasn't calculated.", "The static permittivity is for a cell that keeps its shape, so it leaves out any part from a piezoelectric strain.", "The values leave out spin–orbit coupling.", "The remaining notes are on the crystal's structure and ground state.", "The gap in r²SCAN+rVV10 is typically 20 to 30% too narrow, by our tests.", "With spin–orbit coupling a gap in r²SCAN+rVV10 is usually too narrow, so it needn't be nearer the real one than the gap without."], "structure": {"cell": {"a": 6.192}, "sites": [["Cd", "1a", 0, 0, 0], ["Zn", "3c", 0, 0.5, 0.5], ["Te", "4e", 0.2598, 0.2598, 0.2598]], "relaxed_in": "r²SCAN+rVV10", "starting_structure": "an ordered model of a disordered alloy, made by putting other elements into a structure from the Materials Project or the Crystallography Open Database and relaxing it with the learned potential PET-OMat"}, "values": {"static_permittivity": 10.5, "electronic_permittivity": 7.78, "ionic_permittivity": 2.69, "refractive_index": 2.79, "principal_refractive_indices": [2.789, 2.789, 2.789], "birefringence": 0.0, "reflectance_below_the_gap": 0.223, "electronic_polarisability_Å3_per_formula_unit": 39.3, "static_permittivity_tensor": [[10.5, 0, 0], [0, 10.5, 0], [0, 0, 10.5]], "electronic_permittivity_tensor": [[7.78, 0, 0], [0, 7.78, 0], [0, 0, 7.78]], "born_charges_e": [{"site": "Cd", "mean": 2.12}, {"site": "Zn", "mean": 2.05, "tensor": [[2.26, 0, 0], [0, 1.94, 0], [0, 0, 1.94]]}, {"site": "Te", "mean": -2.07, "tensor": [[-2.07, 0.06, 0.06], [0.06, -2.07, 0.06], [0.06, 0.06, -2.07]]}], "infrared_active_frequencies_cm-1": [44, 156, 175, 177], "permittivity_that_each_adds": [0.03, 0.81, 1.72, 0.12], "other_optical_frequencies_cm-1": [53, 139, 146, 166], "highest_polar_longitudinal_frequency_cm-1": 198}, "ground_state": {"method": "r²SCAN+rVV10", "program": "dft", "energy_above_hull_meV_per_atom": 11, "magnetic_order": "none"}, "notes_on_the_results": {"notes": ["Of the 2.69 that the ions add to the mean permittivity, 1.72 comes from the vibration at 175 cm⁻¹ (kinetic energy 74% Zn and 25% Te) and 0.81 from that at 156 cm⁻¹ (52% Cd and 39% Te). The polar vibrations' mean frequency, weighted by what each adds and taken over inverse squares, is 169 cm⁻¹. That leaves out those under 156 cm⁻¹, which together add only 0.03.", "The lowest optical vibration's kinetic energy is 46% Te, 34% Cd and 20% Zn, and the highest one's 73% Zn and 27% Te."]}, "run_times": {"this_property": ["r²SCAN+rVV10 finite-difference Γ-point phonons with their ground state (8 atoms, 54 k-points): 19 s on 16 vCPUs (AMD EPYC).", "r²SCAN DFPT permittivity and Born charges with their ground state (8 atoms, 54 k-points, 6×6×6 k-mesh for the density and further k-points of its own for the field's response): 38 s on 4 vCPUs (AMD EPYC).", "Together these used 7.6 vCPU-minutes."]}}